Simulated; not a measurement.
{"formula": "Rb2CeUS4", "space_group": "P2/m", "property": "band gap", "method": {"name": "HSE06, without phonons or spin–orbit coupling", "program": "dft", "known_error": "We have no test on such magnets, and in our tests on four magnetic dioxides of actinides HSE06 missed the measured gap by 0.3 eV on average."}, "notes": ["The least direct gap is taken within one spin.", "HSE06 with spin–orbit coupling isn't set up here for magnets.", "Spin–orbit coupling, which is left out, splits a partly filled f shell, and may change this gap markedly.", "Coordinates of k are in the reciprocal axes of the conventional cell.", "The remaining notes are on the crystal's structure and ground state.", "r²SCAN leaves the 4f electron of trivalent Ce at the Fermi level, which can make an insulator a metal. A partly filled 4f shell has several states in r²SCAN, and a calculation can end in one that is up to 0.1 eV per atom above the lowest.", "A partly filled 5f shell has several states in r²SCAN, and a calculation can end in one that is up to 0.1 eV per atom above the lowest, with another gap and another ranking of the magnetic orders.", "The ground state's moments on uranium are the spins alone, without the orbital moments that spin–orbit coupling brings. The real moments on uranium, and their order, may be quite different, or they may vanish.", "r²SCAN puts the filled 5f levels of uranium too high and the empty ones too low, so the real gap may be much wider than r²SCAN's.", "r²SCAN+rVV10 can choose the wrong magnetic order, or give one to a crystal that really has none."], "caution": "The crystal's structure or ground state is in some doubt; see the notes after the results.", "structure": {"cell": {"a": 7.281, "b": 4.199, "c": 7.995, "beta": 107.63}, "sites": [["Rb", "1a", 0, 0, 0], ["Rb", "1e", 0.5, 0.5, 0], ["Ce", "1f", 0, 0.5, 0.5], ["U", "1g", 0.5, 0, 0.5], ["S", "2m", 0.2377, 0, 0.6994], ["S", "2n", 0.2711, 0.5, 0.3018]], "relaxed_in": "r²SCAN+rVV10", "starting_structure": "a calculated one from the Alexandria database"}, "values": {"band_gap_eV": 0.78, "gap_type": "indirect, but nearly direct", "valence_top_at": "Γ", "conduction_bottom_at": "zone-boundary point k = (0.5, 0.5, −0.5)", "least_direct_gap_eV": 0.81, "least_direct_gap_at": "Γ", "band_gap_with_spin_orbit_eV": null}, "ground_state": {"method": "r²SCAN+rVV10", "program": "dft", "energy_above_hull_meV_per_atom": 0, "band_gap_eV": 0.07, "band_gap_with_spin_orbit_eV": 0.0, "magnetic_order": "ferromagnetic", "kind_of_order_is_decided_in_this_method": false}, "notes_on_the_results": {"notes": ["Both edges belong to the majority spin.", "The remaining notes are on the crystal's structure and ground state.", "The magnetic order is undecided, since an order that lay near or below parallel spins in rougher runs has no final run on this structure."]}, "run_times": {"this_property": ["HSE06 single point with band energies, 3 runs (8 atoms, 45 k-points, spin-polarised): from 9.7 min to 56 min (both of those: bands at 7 k-points) on 16 vCPUs (Intel Xeon), summing to 2.0 h.", "PBEsol+U single point, with its SCF unconverged, 2 runs (8 atoms, 12 k-points, spin-polarised): 3.3 to 4.0 min each on 4 vCPUs (Intel Xeon).", "PBEsol+U single point, 2 runs (8 atoms, 12 k-points, spin-polarised): 18 s to 5.4 min each on 4 vCPUs (Intel Xeon).", "PBEsol+U search for the lowest filling of the orbitals (8 atoms, 12 k-points, spin-polarised, light settings): 96 s on 4 vCPUs (Intel Xeon).", "Together these used 33 vCPU-hours."]}}